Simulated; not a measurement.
{"formula": "MgZn2Se3", "space_group": "Cc", "property": "band gap", "method": {"name": "HSE06, without phonons or spin–orbit coupling, but for the values that name the coupling", "program": "dft", "known_error": "In our tests on 150 semiconductors to which it gave 1 to 4 eV, HSE06 missed the measured gap by 0.3 eV on average, and was up to about 1 eV too narrow in ionic ones."}, "notes": ["The change that spin–orbit coupling makes to the gap is from HSE06 made self-consistent with it.", "In our tests on 16 gaps under 4 eV, HSE06 with the coupling was 0.2 eV narrower than measured on average, and it can be 1 eV narrower in an ionic crystal."], "structure": {"cell": {"a": 7.051, "b": 12.24, "c": 7.043, "beta": 109.34}, "sites": [["Mg", "4a", 0, 0.0857, 0], ["Zn", "4a", 0.0008, 0.2526, 0.5004], ["Zn", "4a", 0.0018, 0.4172, 0.0004], ["Se", "4a", 0.3699, 0.4111, 0.1162], ["Se", "4a", 0.3714, 0.2432, 0.629], ["Se", "4a", 0.386, 0.0824, 0.1296]], "relaxed_in": "r²SCAN", "starting_structure": "a calculated one from the Alexandria database"}, "values": {"band_gap_eV": 2.79, "gap_type": "direct", "valence_top_at": "Γ", "conduction_bottom_at": "Γ", "least_direct_gap_eV": 2.79, "band_gap_with_spin_orbit_eV": 2.65, "least_direct_gap_with_spin_orbit_eV": 2.65}, "ground_state": {"method": "r²SCAN", "program": "dft", "energy_above_hull_meV_per_atom": 13, "band_gap_eV": 2.31, "magnetic_order": "none"}, "run_times": {"this_property": ["HSE06 single point (12 atoms, 36 k-points): 54 s on 16 vCPUs (AMD EPYC).", "r²SCAN+SOC single point with band energies (12 atoms, 3×3×3 k-mesh, with a search for the band edges): 4.7 min on 16 vCPUs (AMD EPYC).", "HSE06 single point with band energies (12 atoms, 18 k-points, bands at 1 k-point): 67 s on 16 vCPUs (Intel Xeon).", "HSE06+SOC single point (12 atoms, 18 k-points): 5.6 min on 16 vCPUs (AMD EPYC).", "Together these used 3.3 vCPU-hours."]}}